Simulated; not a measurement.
{"title": "The residual resistivity of RuSi (CsCl type) with vacancies on sites of Ru, 2.8 for each 100 of all its sites, which is 6% of its Ru sites", "composition, at.%": {"Si": 51.5, "Ru": 48.5}, "the perfect crystal": "RuSi (CsCl type), Pm-3m (221)", "series": ["The residual resistivity of RuSi (CsCl type) with vacancies on sites of Ru", "The residual resistivity of RuSi (CsCl type) with defects, about 3 for each 100 of all the crystal's sites", "The residual resistivity of silicides with vacancies on sites of the other element, about 3 for each 100 of all the crystal's sites"], "method": "The Kubo–Greenwood formula, summed by our own script on the levels and velocities of plane-wave PAW DFT in VASP 6.6.1, in r²SCAN, PBEsol and LDA, all on structures that PBEsol relaxed at 400 eV on 2×2×2 k-points. Each method has one self-consistent run on each cell, on 8 other inequivalent k-points, at 400 eV, with a Gaussian smearing of 0.1 eV and the PBE PAW datasets Si and Ru. The runs have no spin, and no moments were tried. A periodic cell conducts perfectly by itself, so each one's conductivity, as a mean over directions, was summed with an added scattering rate η of 0.1 to 0.5 eV (a Lorentzian's half width), and fitted to 1/(ρ + aη) + cη. The result is the cells' mean ρ, and the extrapolation is our own. The atoms are at rest, so it leaves out phonons, as well as grain boundaries, surfaces, spin–orbit coupling and localisation beyond the cell.", "structures found by": "Three supercells of different shapes each had 106 Si and 106 Ru sites. In each, 6 random Ru atoms were taken out. Each cell was shaken and relaxed on the learned potential PET-MAD, and PBEsol then relaxed its atoms and its cell. The disorder is frozen in, and wasn't annealed. We didn't calculate whether the crystal would hold so much, or would hold it in this form, so a real film may instead have other defects, clusters or a second phase.", "our tests": "We compared about 680 of our results with about 3 defects for each 100 sites, in PBEsol, with the dilute limit by another method and program, which they needn't match exactly. In hosts with ample carriers, about 530 defects with no spin gave a median of 0.99 times that limit, with four fifths between 0.78 and 1.22 times, and all between 0.3 and 2.5. Another 70 weak scatterers, whose limit is under 5 µΩ·cm, gave 0.8 to 2.3 times, and 34 that were run with spin 0.2 to 1.9. In semimetals and other hosts with few carriers, 46 gave 0.1 to 3.3 times. That leaves out the cases that we call unresolved and ten whose guests lay in another place, and no larger amount was compared. The functionals share these errors, so their spread is no bound on them.", "lab check": "This method narrowly passed its lab check on crystals. r²SCAN (or PBEsol, for three with moments) was off by a factor of 1.32 on average, where our limit for passing is 1.35, against the measured residual resistivities of 21 crystals with 2 to 26% of vacancies or solutes. It gave 0.6 to 1.3 times the measured value, but 3.5 times for one nitride whose perfect crystal is unstable. It put in the right order all ten pairs that differ only in amount, and whose measured values differ by over 20%. None had interstitials or exchanged atoms, and none was of NiAl, TiN, Ru, Mo, Rh or Ir.", "doubts": ["The perfect crystal should give zero, but gives 2.0 µΩ·cm in r²SCAN, 1.7 µΩ·cm in PBEsol and 1.7 µΩ·cm in LDA, as the fit can take low transitions between a crystal's own bands for scattering. This value may be too high by about as much.", "Some of these results are doubtful; see the notes after them."], "the methods' range, as % of their mean": 11, "each element's rough share of the states at the Fermi level within the atoms' spheres, in r²SCAN, %": {"Si": 19, "Ru": 81}, "the first cell": {"vectors, Å": [[-0.002, -11.611, 5.809], [2.903, -5.8, -11.608], [14.504, 2.903, 2.898]], "atoms, Å": [["Si", 4.19, -9.98, -7.41], ["Si", 4.36, -15.98, -4.35], ["Si", 4.42, -13.03, -4.41], ["Si", 4.35, -13.08, -1.45], ["Si", 4.36, -10.16, -4.37], ["Si", 4.33, -10.15, -1.45], ["Si", 4.42, -10.23, 1.54], ["Si", 4.41, -10.23, 4.29], ["Si", 4.35, -7.36, -7.26], ["Si", 4.42, -7.32, -4.43], ["Si", 4.34, -7.25, -1.45], ["Si", 4.33, -7.25, 1.47], ["Si", 4.28, -7.2, 4.43], ["Si", 4.36, -4.34, -7.25], ["Si", 4.34, -4.37, -4.36], ["Si", 4.34, -4.35, -1.45], ["Si", 4.36, -4.35, 1.44], ["Si", 7.23, -10.15, -7.23], ["Si", 4.42, -13.01, 1.51], ["Si", 4.4, -1.41, -1.51], ["Si", 4.42, -1.38, 1.52], ["Si", 7.32, -16.05, -4.26], ["Si", 7.2, -13.02, -4.42], ["Si", 7.25, -13.07, -1.45], ["Si", 7.24, -10.16, -4.37], ["Si", 7.26, -10.15, -1.45], ["Si", 7.16, -10.23, 1.54], ["Si", 7.18, -10.22, 4.29], ["Si", 7.27, -7.22, -7.28], ["Si", 7.17, -7.32, -4.43], ["Si", 7.25, -7.26, -1.45], ["Si", 7.25, -7.26, 1.45], ["Si", 7.24, -7.27, 4.36], ["Si", 10.15, -13.07, -4.36], ["Si", 7.33, -4.43, -7.34], ["Si", 7.24, -4.36, -4.36], ["Si", 7.24, -4.35, -1.45], ["Si", 7.24, -4.34, 1.45], ["Si", 7.25, -4.35, 4.35], ["Si", 7.18, -13.0, 1.52], ["Si", 7.18, -1.38, -1.53], ["Si", 7.19, -1.38, 1.52], ["Si", 10.07, -7.15, -7.34], ["Si", 10.09, -4.4, -10.09], ["Si", 10.15, -13.06, -1.44], ["Si", 10.15, -10.15, -4.35], ["Si", 10.15, -10.17, -1.45], ["Si", 10.15, -10.16, 1.45], ["Si", 10.15, -10.16, 4.36], ["Si", 10.15, -7.24, -4.36], ["Si", 10.15, -7.25, -1.45], ["Si", 10.16, -7.25, 1.45], ["Si", 10.14, -7.27, 4.36], ["Si", 13.05, -13.08, -4.34], ["Si", 10.07, -4.41, -7.32], ["Si", 10.15, -4.35, -4.36], ["Si", 10.13, -4.35, -1.45], ["Si", 10.15, -4.32, 1.45], ["Si", 10.15, -4.34, 4.35], ["Si", 10.15, -1.46, -4.37], ["Si", 10.14, -1.44, -1.44], ["Si", 10.15, -1.45, 1.44], ["Si", 13.05, -7.25, -7.25], ["Si", 10.16, 1.45, 1.44], ["Si", 13.05, -13.06, -1.44], ["Si", 13.05, -10.14, -4.36], ["Si", 13.07, -10.16, -1.45], ["Si", 13.05, -10.16, 1.45], ["Si", 13.05, -10.16, 4.36], ["Si", 13.04, -7.24, -4.36], ["Si", 13.06, -7.24, -1.45], ["Si", 13.06, -7.24, 1.44], ["Si", 13.06, -7.25, 4.36], ["Si", 13.06, -7.26, 7.27], ["Si", 13.05, -4.34, -7.25], ["Si", 13.13, -4.27, -4.28], ["Si", 13.13, -4.27, -1.54], ["Si", 13.05, -4.35, 1.45], ["Si", 13.05, -4.34, 4.35], ["Si", 15.97, -10.15, -4.35], ["Si", 13.13, -1.54, -4.29], ["Si", 13.13, -1.52, -1.53], ["Si", 13.05, -1.45, 1.45], ["Si", 13.13, -1.37, 4.43], ["Si", 13.06, 1.45, 1.45], ["Si", 16.06, -4.45, -7.16], ["Si", 15.97, -13.06, -1.44], ["Si", 15.97, -10.16, -1.46], ["Si", 15.97, -10.16, 1.45], ["Si", 1.46, -13.07, 1.45], ["Si", 16.02, -7.16, -4.44], ["Si", 15.96, -7.25, -1.44], ["Si", 1.46, -10.15, -1.45], ["Si", 1.46, -10.15, 1.46], ["Si", 1.46, -10.17, 4.38], ["Si", 15.96, -4.35, -4.36], ["Si", 15.87, -4.25, -1.55], ["Si", 1.46, -7.26, -1.44], ["Si", 1.46, -7.25, 1.47], ["Si", 4.45, -13.0, -7.16], ["Si", 15.89, -1.53, -4.27], ["Si", 1.39, -4.43, -4.43], ["Si", 1.48, -4.35, -1.45], ["Si", 1.39, -4.27, 1.51], ["Si", 1.47, -1.46, -1.44], ["Si", 4.3, -7.32, -10.08], ["Ru", 2.91, -11.59, -8.69], ["Ru", 2.9, -5.8, -11.6], ["Ru", 2.91, -14.5, -5.8], ["Ru", 2.91, -14.51, -2.9], ["Ru", 2.97, -11.6, -5.81], ["Ru", 2.91, -11.61, -2.91], ["Ru", 2.91, -11.61, 0.0], ["Ru", 2.9, -11.61, 2.9], ["Ru", 2.91, -8.72, -5.78], ["Ru", 2.91, -8.7, -2.9], ["Ru", 2.91, -8.71, 0.02], ["Ru", 2.9, -8.7, 2.92], ["Ru", 2.9, -5.82, -8.69], ["Ru", 2.91, -5.83, -5.81], ["Ru", 2.9, -5.81, -2.9], ["Ru", 2.9, -5.81, 0.03], ["Ru", 2.89, -5.79, 2.97], ["Ru", 2.9, -2.91, -5.8], ["Ru", 2.9, -2.9, -2.91], ["Ru", 2.91, -2.91, 0.0], ["Ru", 2.9, -0.02, 0.01], ["Ru", 5.82, -14.54, -5.79], ["Ru", 5.81, -14.51, -2.9], ["Ru", 5.8, -11.61, -2.95], ["Ru", 5.8, -11.6, -0.01], ["Ru", 5.83, -8.72, -8.69], ["Ru", 5.8, -8.73, -2.94], ["Ru", 5.8, -8.71, -0.01], ["Ru", 5.79, -8.7, 2.91], ["Ru", 5.8, -8.71, 5.8], ["Ru", 5.8, -5.82, -8.7], ["Ru", 5.8, -5.82, -5.81], ["Ru", 5.79, -5.83, -2.9], ["Ru", 5.8, -5.81, 0.01], ["Ru", 5.79, -5.8, 2.92], ["Ru", 5.81, -2.9, -5.81], ["Ru", 5.8, -2.92, -2.9], ["Ru", 5.8, -2.9, 0.0], ["Ru", 5.8, -2.9, 2.91], ["Ru", 5.8, 0.0, 0.0], ["Ru", 8.69, -14.5, -2.91], ["Ru", 8.66, -11.6, -5.8], ["Ru", 8.69, -11.6, -2.91], ["Ru", 8.69, -11.61, 0.0], ["Ru", 8.69, -11.61, 2.9], ["Ru", 8.65, -8.71, -5.8], ["Ru", 8.69, -8.7, -2.91], ["Ru", 8.7, -8.71, 0.0], ["Ru", 8.7, -8.71, 2.9], ["Ru", 8.69, -8.71, 5.8], ["Ru", 8.69, -5.82, -5.8], ["Ru", 8.69, -5.81, -2.9], ["Ru", 8.7, -5.8, 0.01], ["Ru", 8.7, -5.8, 2.9], ["Ru", 8.7, -2.9, -5.81], ["Ru", 8.69, -2.9, -2.91], ["Ru", 8.69, -2.89, 0.0], ["Ru", 8.7, -2.89, 2.91], ["Ru", 8.7, 0.0, -0.01], ["Ru", 11.6, -14.51, -2.9], ["Ru", 11.59, -11.6, -5.8], ["Ru", 11.61, -11.6, -2.9], ["Ru", 11.61, -11.61, 0.0], ["Ru", 11.6, -11.61, 2.9], ["Ru", 11.58, -8.7, -5.81], ["Ru", 11.6, -8.7, -2.9], ["Ru", 11.61, -8.7, 0.0], ["Ru", 11.6, -8.7, 2.9], ["Ru", 11.61, -8.71, 5.8], ["Ru", 11.6, -5.79, -8.71], ["Ru", 11.6, -5.79, -5.81], ["Ru", 11.6, -5.79, -2.9], ["Ru", 11.6, -5.79, 0.0], ["Ru", 11.6, -5.8, 2.91], ["Ru", 11.6, -5.8, 5.81], ["Ru", 11.6, -2.9, -5.81], ["Ru", 11.6, -2.9, -2.9], ["Ru", 11.61, -2.9, -0.01], ["Ru", 11.61, -2.89, 2.91], ["Ru", 11.61, 0.0, -0.01], ["Ru", 11.61, 0.0, 2.91], ["Ru", 14.51, -14.51, -2.9], ["Ru", 14.51, -11.6, -2.9], ["Ru", 14.51, -11.61, 0.0], ["Ru", 14.51, -11.61, 2.9], ["Ru", 14.51, -8.7, -5.8], ["Ru", 14.53, -8.7, -2.91], ["Ru", 14.51, -8.7, 0.0], ["Ru", 14.51, -8.7, 2.9], ["Ru", 14.51, -8.71, 5.81], ["Ru", 14.5, -5.79, -5.8], ["Ru", 14.5, -5.8, -2.91], ["Ru", 14.51, -5.79, 0.0], ["Ru", 14.51, -5.8, 2.9], ["Ru", 14.51, -5.79, 5.81], ["Ru", 14.51, -2.9, -5.81], ["Ru", 14.5, -2.9, 0.0], ["Ru", 14.51, -2.9, 2.91], ["Ru", 14.51, 0.0, -0.01], ["Ru", 14.51, 0.0, 2.9]]}, "notes_on_the_results": {"doubts": ["In r²SCAN the cells differ so much that the value is over 15% unsure.", "In r²SCAN, PBEsol and LDA a higher range of η moves the value by over 20%."]}, "run_times": ["relaxations with the learned potential PET-MAD, and not DFT, 4 runs (206 to 212 atoms): 24 to 35 s each on 4 vCPUs (AMD EPYC, Intel Xeon).", "PBEsol relaxation, in VASP, 4 runs (206 to 212 atoms): 320 to 1,542 s each on 32 vCPUs (AMD EPYC).", "r²SCAN single point with optical matrix elements, in VASP, 6 runs (206 to 212 atoms): 1,211 to 3,566 s each on 32 vCPUs (AMD EPYC, Intel Xeon).", "PBEsol single point with optical matrix elements, in VASP, 6 runs (206 to 212 atoms): 935 to 1,291 s each on 32 vCPUs (AMD EPYC).", "LDA single point with optical matrix elements, in VASP, 6 runs (206 to 212 atoms): 882 to 1,498 s each on 32 vCPUs (AMD EPYC, Intel Xeon)."]}